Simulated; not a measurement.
{"formula": "Hf5Si3N", "space_group": "P6_3/mcm", "property": "Bader charges", "method": {"name": "r²SCAN, with Bader's analysis of the density", "program": "our DFT code", "known_error": "In our tests on over 100 crystals, our DFT code's and VASP's mean charges of an element differed by 0.01 e in the median, and by about 0.3 e at most, in perchlorates, where our DFT code's match a calculation with all the electrons."}, "notes": ["Sites are numbered by element in the order of the structure's list, and are given only where an element's atoms differ by 0.05 e or more.", "A Bader charge is not an oxidation state: in a salt it's usually smaller, and in an alloy it also counts how the atoms share the space.", "Our own script averages the atoms' charges, and gives any maximum of the density on a bond between two like atoms of a non-metal or metalloid to those atoms.", "Electrons between the atoms, as in an electride, count as an atom's unless the density has a maximum there.", "The values leave out spin–orbit coupling."], "values": {"mean_charges_e": {"Hf": 1.45, "Si": -1.8, "N": -1.84}, "charges_of_unlike_sites_e": {"Hf1": 1.15, "Hf2": 1.64}, "mean_basin_volumes_Å3": {"Hf": 13.7, "Si": 21.7, "N": 11.6}}, "structure": {"cell": {"a": 7.799, "c": 5.526}, "sites": [["Hf", "4d", "1/3", "2/3", 0], ["Hf", "6g", 0.2352, 0, 0.25], ["Si", "6g", 0.5948, 0, 0.25], ["N", "2b", 0, 0, 0]], "relaxed_in": "r²SCAN", "starting_structure": "a calculated one from the Materials Project"}, "ground_state": {"method": "r²SCAN", "program": "our DFT code", "energy_above_hull_meV_per_atom": 0, "magnetic_order": "none"}, "run_times": {"this_property": ["Our DFT code, r²SCAN single point with Bader charges (18 atoms, 441 k-points): 20 s on 16 vCPUs (AMD EPYC)."]}}